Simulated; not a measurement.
{"formula": "TiCo", "space_group": "Pm-3m", "property": "relaxed structure and formation energy", "method": {"name": "r²SCAN", "program": "dft", "known_error": "On magnetic metals in our tests, it missed measured formation enthalpies by 0.08 eV per atom and volumes by 2% on average."}, "notes": ["A learned potential took the relaxation's first steps, and DFT finished it. No distortion of lower symmetry was looked for, except any that an order of spins or orbitals brings, so the crystal may be unstable against one.", "The hull is built from a list of measured and predicted phases of these elements, in the same method. Most of those were relaxed by a learned potential and then loosely by DFT, which in a few left the potential's cell as it was.", "In our tests the cohesive energies of 22 transition metals missed by 0.4 eV per atom on average, and a compound carries its elements' errors in proportion.", "The states at the Fermi level are averaged over about 0.1 eV.", "The formation energy is relative to ω-Ti (lower in r²SCAN than its usual form) and ferromagnetic fcc Co (lower in r²SCAN than its usual form).", "r²SCAN puts the magnetic metals Cr, Fe and Co too low in energy beside many of their compounds, so one that has been made can seem unstable, most of all where that element is among its competing phases. In our tests, the formation energies of CoSb, Co₂P, Zr₂Co, HfCo₂, FeGe, FeSi and Cr₃Si lay about 0.1 to 0.2 eV per atom above measured ones, but those of Pt's alloys with Cr or Fe (CrPt₃, FePt, FePt₃ and Fe₃Pt) lay about as far below.", "r²SCAN can give a metal moments that are too large, or that the real one lacks, and can choose the wrong order."], "values": {"formation_energy_eV_per_atom": -0.408, "energy_above_hull_meV_per_atom": 0, "cohesive_energy_eV_per_atom": 5.11, "band_gap_eV": 0.0, "states_at_fermi_level_per_eV_per_atom": 0.58, "unenhanced_sommerfeld_coefficient_mJ_per_K2_per_mol_of_atoms": 1.36, "density_g_per_cm3": 6.65, "volume_Å3_per_atom": 13.34, "magnetic_order": "ferromagnetic", "kind_of_order_is_decided_in_this_method": true, "net_moment_μB_per_formula_unit": 0.89, "dimensions_of_bonding": 3, "is_polar": false, "nearest_neighbours_Å": {"Ti–Co": 2.59}, "neighbours": {"Ti": "8 Co at 2.59 Å and 6 Ti at 2.99 Å", "Co": "8 Ti at 2.59 Å and 6 Co at 2.99 Å"}, "lowest_mixture_of_other_formulas": [{"formula": "Ti3Co4", "space_group": "R-3", "share_of_atoms": 0.583, "formation_energy_eV_per_atom": -0.344, "structure_is_by_analogy": true}, {"formula": "Ti3Co2", "space_group": "P4/mmm", "share_of_atoms": 0.417, "formation_energy_eV_per_atom": -0.31, "structure_is_from": "Alexandria"}], "energy_above_that_mixture_meV_per_atom": -78}, "measured": ["The measured enthalpy of formation is −0.428 eV per atom, by direct synthesis calorimetry, taken here to be of the form with space group Pm-3m (Guo and Kleppa, Journal of Alloys and Compounds, 1998).", "The measured bulk modulus is 154 GPa, by rectangular parallelepiped resonance (quoted by Bioud et al., Physics of the Solid State, 2025).", "The measured isotropic shear modulus is 54 GPa, by rectangular parallelepiped resonance (quoted by Bioud et al., Physics of the Solid State, 2025).", "The measured isotropic Young's modulus is 143 GPa, by rectangular parallelepiped resonance (quoted by Bioud et al., Physics of the Solid State, 2025).", "The measured Debye temperature is 400 K (quoted by Bioud et al., Physics of the Solid State, 2025).", "The measured melting point is 1776 K, by differential thermal analysis (Davydov et al., Metallurgical and Materials Transactions A, 2001).", "The measured elastic constants are C₁₁ = 203 GPa, C₁₂ = 129 GPa and C₄₄ = 68 GPa, at room temperature, by rectangular parallelepiped resonance (Yasuda et al., Materials Transactions, JIM, 1991).", "A measured enthalpy of formation is usually for about 298 K, and from the elements in their standard states. It includes zero-point motion and the heat that the compound and its elements take up from 0 K, which a calculated formation energy leaves out.", "Measured: band gap 0 eV (a metal, no gap).", "Measured: formation enthalpy -82.6 kJ/mol (298 K, direct synthesis calorimetry).", "Measured: formation enthalpy -82.6 kJ/mol, or -0.428 eV/atom (298 K, direct synthesis calorimetry)."], "structure": {"cell": {"a": 2.988}, "sites": [["Ti", "1a", 0, 0, 0], ["Co", "1b", 0.5, 0.5, 0.5]], "relaxed_in": "r²SCAN", "before_relaxation": {"source": "a calculated one from the Materials Project", "space_group": "Pm-3m", "cell": {"a": 2.986}, "sites": [["Ti", "1a", 0, 0, 0], ["Co", "1b", 0.5, 0.5, 0.5]]}}, "notes_on_the_results": {"notes": ["Learned potentials relaxed some other structures of this formula and put them higher, and DFT didn't calculate them. The nearest are in space groups P2_1/m and Cmcm, and are estimated to lie about 160 and 160 meV per atom higher.", "The relaxed crystal is itself among the listed phases, one from the Materials Project, and the Materials Project or the COD lists a sample in its space group."]}, "run_times": {"relaxation_and_ground_state": ["r²SCAN single point, 10 runs: from 1 s (2 atoms, 2,916 k-points, light settings) to 27 s (8 atoms, 864 k-points, spin-polarised, light settings) on 4 vCPUs, summing to 82 s.", "r²SCAN single point (8 atoms, 2,048 k-points, spin-polarised): 15 s on 16 vCPUs (AMD EPYC).", "r²SCAN relaxation, 4 runs (spin-polarised): from 23 s (2 atoms, 3,456 k-points, 4 steps) to 43 s (4 atoms, 810 k-points, 4 steps) on 4 vCPUs, summing to 2.0 min.", "r²SCAN relaxation, 2 runs (spin-polarised): 24 s (8 atoms, 392 k-points, 5 steps) and 33 s (4 atoms, 3,872 k-points, 4 steps) on 16 vCPUs (AMD EPYC).", "r²SCAN single point with band energies (2 atoms, 8,192 k-points, bands at 288 k-points, spin-polarised): 14 s on 4 vCPUs (AMD EPYC).", "Together these used 34 vCPU-minutes."]}}